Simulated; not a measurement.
{"formula": "Sr4Mn3Ge3O15", "space_group": "P6_3/m", "property": "electric field gradients and quadrupole couplings", "method": {"name": "r²SCAN+U (U = 1.7 eV on Mn)", "program": "dft", "known_error": "In our tests on 74 crystals, none a known magnet or with a U, 83 quadrupole couplings lay typically 10% from the measured ones, but small ones can be far off, and in four salts with nearly degenerate d orbitals Fe's Mössbauer splittings were mostly 1.6 to 3 times too large."}, "notes": ["The gradients are for atoms at rest. Vzz is the tensor's principal value of largest size. A coupling is the size of eQVzz/h, for the isotope's tabulated quadrupole moment Q (Stone, IAEA, INDC(NDS)-0833, 2021). A site's number counts its element's sites in the structure's order.", "The gradients are those of the magnetic state, whose order, uneven filling of the orbitals or slight distortion can give a site a gradient or an asymmetry that the structure's symmetry forbids. Where it makes a site's atoms differ, the largest is given. An NQR line leaves out the hyperfine field of that order, which would split it.", "The remaining notes are on the crystal's structure and ground state.", "r²SCAN+U can choose the wrong magnetic order, or give one to a crystal that really has none."], "caution": "The crystal's structure or ground state is in some doubt; see the notes after the results.", "structure": {"cell": {"a": 11.278, "c": 6.086}, "sites": [["Sr", "2c", "1/3", "2/3", 0.25], ["Sr", "6h", 0.115, 0.2782, 0.25], ["Mn", "6g", 0.5, 0, 0], ["Ge", "6h", 0.4076, 0.2225, 0.25], ["O", "6h", 0.0727, 0.6175, 0.25], ["O", "6h", 0.2271, 0.1373, 0.25], ["O", "6h", 0.4335, 0.0798, 0.25], ["O", "12i", 0.162, 0.4757, 0.506]], "relaxed_in": "r²SCAN+U (U = 1.7 eV on Mn)", "starting_structure": "a measured one from the Crystallography Open Database"}, "values": {"sites": {"Sr1": {"Vzz_1e21_V_per_m2": 3.09, "asymmetry": 0.0, "isotope": "87Sr", "quadrupole_coupling_size_MHz": 22.8, "highest_NQR_line_MHz": 3.8}, "Sr2": {"Vzz_1e21_V_per_m2": 10.6, "asymmetry": 0.38, "isotope": "87Sr", "quadrupole_coupling_size_MHz": 78.1, "highest_NQR_line_MHz": 12.9}, "Mn": {"Vzz_1e21_V_per_m2": -1.38, "asymmetry": 0.58, "Vzz_axis": "at 41° to its shortest bond (to O)", "isotope": "55Mn", "quadrupole_coupling_size_MHz": 11.0, "highest_NQR_line_MHz": 3.13}, "Ge": {"Vzz_1e21_V_per_m2": 4.21, "asymmetry": 0.03, "isotope": "73Ge", "quadrupole_coupling_size_MHz": 20.0, "highest_NQR_line_MHz": 3.32}, "O1": {"Vzz_1e21_V_per_m2": -6.79, "asymmetry": 0.75, "isotope": "17O", "quadrupole_coupling_size_MHz": 4.2, "highest_NQR_line_MHz": 1.16}, "O2": {"Vzz_1e21_V_per_m2": 7.68, "asymmetry": 0.61, "isotope": "17O", "quadrupole_coupling_size_MHz": 4.76, "highest_NQR_line_MHz": 1.34}, "O3": {"Vzz_1e21_V_per_m2": -8.28, "asymmetry": 0.69, "isotope": "17O", "quadrupole_coupling_size_MHz": 5.13, "highest_NQR_line_MHz": 1.43}, "O4": {"Vzz_1e21_V_per_m2": 8.5, "asymmetry": 0.56, "isotope": "17O", "quadrupole_coupling_size_MHz": 5.26, "highest_NQR_line_MHz": 1.5}}}, "ground_state": {"method": "r²SCAN+U", "program": "dft", "energy_above_hull_meV_per_atom": 0, "magnetic_order": "ferromagnetic"}, "notes_on_the_results": {"notes": ["By Löwdin's projections, Mn's d orbitals hold 4.98 electrons, and dxy + dx²−y² − (dxz + dyz)/2 − dz² is +0.01, with z along the axis of Vzz. These counts move charge from anions to cations, so they compare only between sites with like neighbours, and to about 0.03 electron. A positive imbalance makes Vzz more positive, but uneven p orbitals, which aren't counted, often outweigh it.", "At Sr1, Sr2, Ge, O1, O2, O3 and O4, a coarser mesh of k-points may change the gradient by up to a quarter, or by 0.04 × 10²¹ V/m² where it is small.", "The remaining notes are on the crystal's structure and ground state.", "The electrons with a U may settle in several states, and this is the lowest that a search found in this cell.", "The ground state's Fermi level lies about 0.5 eV above a gap of about 0.6 eV, with 4 electrons between them for every 50 atoms, and about 0.3 eV below a gap of about 0.9 eV, with 2 holes between them for every 50 atoms.", "The crystal comes out as a metal with its U, which suits insulators: a U favours moments, and an order of charges or orbitals that would open a gap can be missed."]}, "run_times": {"this_property": ["r²SCAN+U single point with electric field gradients, 2 runs (50 atoms, spin-polarised): 93 s (112 k-points) and 2.2 min (225 k-points) on 16 vCPUs (AMD EPYC).", "r²SCAN+U single point (50 atoms, 288 k-points, spin-polarised): 5.1 min on 16 vCPUs (AMD EPYC).", "Together these used 2.4 vCPU-hours."]}}